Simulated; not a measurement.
{"formula": "Sr2BiNiO6", "space_group": "I4/m", "property": "electronic permittivity and Born charges", "method": {"name": "HSE06 perturbation theory, with the ions held, on the structure from r²SCAN+U (U = 2.4 eV on Ni), in its magnetic order", "program": "dft", "known_error": "In our tests of HSE06 on 15 magnetic insulators, beside four in which it gave no value or didn't finish, the electronic permittivity was typically 6% from the measured one, and no crystal's mean error was much over 10%, except in two compounds of Eu, whose values were 20 and 51% too high."}, "notes": ["The indices and the reflectance, at normal incidence, hold well below the gap and above the vibrations, and the polarisability is by Clausius and Mossotti's relation. A single permittivity is a mean over directions, and the single index and the reflectance follow from the mean electronic permittivity. The principal indices are listed lowest first, and the birefringence is their spread.", "Tensors have x along a and y in the plane of a and b, and a Born tensor is that of the atom at its site's listed position, with a row for each direction of the field. An element's sites are numbered in the structure's order.", "The structure's stability wasn't tested in HSE06.", "The values leave out spin–orbit coupling.", "The remaining notes are on the crystal's structure and ground state.", "In our tests on oxides, the gap in r²SCAN with a U missed measured ones by 0.5 eV on average, and was about as often too wide as too narrow.", "r²SCAN+U can choose the wrong magnetic order, or give one to a crystal that really has none."], "caution": "Some of these results are doubtful; see the notes after them.", "values": {"electronic_permittivity": 6.48, "refractive_index": 2.55, "principal_refractive_indices": [2.457, 2.588, 2.588], "birefringence": 0.131, "reflectance_below_the_gap": 0.19, "electronic_polarisability_Å3_per_formula_unit": 19.9, "electronic_permittivity_tensor": [[6.7, 0, 0], [0, 6.7, 0], [0, 0, 6.04]], "born_charges_e": [{"site": "Sr", "mean": 2.53, "tensor": [[2.43, 0, 0], [0, 2.43, 0], [0, 0, 2.72]]}, {"site": "Bi", "mean": 5.77, "tensor": [[6.63, 1.14, 0], [-1.14, 6.63, 0], [0, 0, 4.03]]}, {"site": "Ni", "mean": 3.25, "tensor": [[3.36, -1.01, 0], [1.01, 3.36, 0], [0, 0, 3.02]]}, {"site": "O1", "mean": -2.18, "tensor": [[-1.81, -0.07, 0], [0.07, -1.81, 0], [0, 0, -2.9]]}, {"site": "O2", "mean": -2.43, "tensor": [[-3.17, -1.4, 0], [-1.41, -2.44, 0], [0, 0, -1.67]]}]}, "structure": {"cell": {"a": 5.524, "c": 8.447}, "sites": [["Sr", "4d", 0, 0.5, 0.25], ["Bi", "2a", 0, 0, 0], ["Ni", "2b", 0, 0, 0.5], ["O", "4e", 0, 0, 0.2448], ["O", "8h", 0.2052, 0.322, 0]], "relaxed_in": "r²SCAN+U (U = 2.4 eV on Ni)", "starting_structure": "a calculated one from the Alexandria database"}, "ground_state": {"method": "r²SCAN+U", "program": "dft", "energy_above_hull_meV_per_atom": 57, "magnetic_order": "ferromagnetic"}, "notes_on_the_results": {"notes": ["Where the gap without exact exchange is narrow or closed, as it is here, HSE06's electronic permittivity can be far off. In our test on PbS, as HSE06 relaxed it, it was 24% too low.", "The remaining notes are on the crystal's structure and ground state.", "The gap depends on the magnetic order: on the k-points of the final runs in r²SCAN+U, an order with opposed spins at +1.9 meV per Ni has a gap about 0.5 eV wider than the given order's."]}, "run_times": {"this_property": ["HSE06 single point (10 atoms, 4×4×4 k-mesh, spin-polarised): 37 s on 16 vCPUs (AMD EPYC).", "HSE06 DFPT permittivity and Born charges with their ground state (10 atoms, 4×4×4 k-mesh, further k-points of its own for the field's response, spin-polarised): 2.3 min on 32 vCPUs (Intel Xeon).", "Together these used 84 vCPU-minutes."]}}